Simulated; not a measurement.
{"formula": "Pr3Si2O7Cl3", "space_group": "P2_1", "property": "band gap", "method": {"name": "HSE06, without phonons or spin–orbit coupling", "program": "our DFT code"}, "notes": ["HSE06's band edges were sought on its k-mesh, at points where the ground state's bands lie at or near their edges, and where its own levels pointed to a narrower gap. So a place that symmetry doesn't fix is usually taken from those bands, and is only rough.", "Real 4f levels can lie within the gap, and absorb light below it.", "Coordinates of k are in the reciprocal axes of the conventional cell.", "The remaining notes are on the crystal's structure and ground state.", "Pr is calculated as trivalent, with its 4f electrons held in the core, so their moment and levels are left out. Its PAW file is pslibrary's, regenerated with an added f projector that was set by agreement with VASP.", "Pr's filled 4f level can really lie above the anions' bands, and narrow the gap greatly. Pr₂O₃'s measured optical gap is 3.9 eV (quoted by Boust et al., arXiv:2110.00400), while in our test HSE06 gave 5.3 with Pr's 4f shell frozen."], "structure": {"cell": {"a": 5.329, "b": 12.132, "c": 7.968, "beta": 110.73}, "sites": [["Pr", "2a", 0.1115, 0, 0.0802], ["Pr", "2a", 0.1755, 0.4775, 0.4697], ["Pr", "2a", 0.3562, 0.7539, 0.7977], ["Si", "2a", 0.2208, 0.1629, 0.4351], ["Si", "2a", 0.4303, 0.0507, 0.8166], ["O", "2a", 0.0445, 0.5943, 0.6925], ["O", "2a", 0.129, 0.289, 0.4026], ["O", "2a", 0.2238, 0.9479, 0.8035], ["O", "2a", 0.2559, 0.1224, 0.638], ["O", "2a", 0.2834, 0.5132, 0.1929], ["O", "2a", 0.4429, 0.112, -0.002], ["O", "2a", 0.47, 0.1253, 0.3759], ["Cl", "2a", 0.0152, 0.755, 0.0048], ["Cl", "2a", 0.2871, 0.8781, 0.4425], ["Cl", "2a", 0.3754, 0.3817, 0.8332]], "relaxed_in": "r²SCAN", "starting_structure": "a measured one from the Crystallography Open Database"}, "values": {"band_gap_eV": 6.34, "gap_type": "indirect", "valence_top_at": "near k = (0.15, 0, −0.19)", "conduction_bottom_at": "zone-boundary point k = (0.5, 0, 0)", "least_direct_gap_eV": 6.41, "least_direct_gap_at": "zone-boundary point k = (0, 0, 0.5)"}, "ground_state": {"method": "r²SCAN", "program": "our DFT code", "energy_above_hull_meV_per_atom": 1, "band_gap_eV": 5.39, "magnetic_order_without_4f_moments": "none"}, "notes_on_the_results": {"on_the_method": {"known_error": "In our tests on 19 crystals other than halides to which it gave over 6 eV, HSE06 missed the measured gap, mostly an edge of absorption, by 0.65 eV on average, and was usually too narrow."}}, "run_times": {"this_property": ["Our DFT code, HSE06 single point with band energies (30 atoms, 12 k-points, bands at 9 k-points): 6.8 min on 16 vCPUs (AMD EPYC)."]}}